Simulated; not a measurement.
{"formula": "SmOs2", "space_group": "P6_3/mmc", "property": "surface energy and work function", "of": {"face": "(0 0 0 1)", "termination": "half a plane of Os, with Sm at 0.59 Å beneath it as cut"}, "method": {"name": "r²SCAN on a slab", "program": "our DFT code", "known_error": "In our r²SCAN tests, work functions were 0.2 eV too low on average and up to 0.7 (37 faces of 16 crystals), and five elements' mean surface energies within 21% of measurement; compounds' are untested."}, "notes": ["The surface stress is rough: in our test on one face of a metal, it went from 0.8 to 1.9 N/m with the mesh and the thickness.", "The cut leaves half of one plane on each side, and a face that ends in a whole plane can have very different values.", "The cut breaks 37.0 Sm–Os (3.11 to 3.22 Å), 12.3 Os–Os (2.75 Å) and 12.3 Sm–Sm (3.28 Å) bonds per nm², for the two new faces together.", "The slab is bare and stoichiometric. A learned potential (PET-OMat) chose its cut and starting positions, from which r²SCAN relaxed it. A reconstruction may have been missed, and no other thickness was tried.", "The values leave out spin–orbit coupling.", "The remaining notes are on the crystal's structure and ground state.", "Sm is calculated as trivalent, with its 4f electrons held in the core, so their moment and levels are left out. Its PAW file is pslibrary's, regenerated with an added f projector that was set by agreement with VASP.", "The ground state's values with spin–orbit coupling are our DFT code's without it, plus the changes that VASP finds in r²SCAN, since our DFT code can't add it with our PAW files that hold 4f electrons in the core."], "caution": "The crystal's structure or ground state is in some doubt; see the notes after the results.", "structure": {"cell": {"a": 5.298, "c": 9.058}, "sites": [["Sm", "4f", "1/3", "2/3", 0.065], ["Os", "2a", 0, 0, 0], ["Os", "6h", 0.83, 0.66, 0.25]], "relaxed_in": "r²SCAN", "starting_structure": "a calculated one from the Materials Project", "slab": {"atoms": 48, "thickness_A": 18.1, "surface_cell": {"a": 5.3, "b": 9.18, "gamma": 90.0}}}, "values": {"surface_energy_J_per_m2": 1.91, "work_function_eV": 2.52, "tensile_surface_stress_averaged_over_directions_N_per_m": 0.1, "outer_atoms_move_out_from_slab_middle_A": {"Os": -0.5}}, "ground_state": {"method": "r²SCAN", "program": "our DFT code", "energy_above_hull_meV_per_atom": 0, "magnetic_order_without_4f_moments": "none"}, "notes_on_the_results": {"notes": ["Another cut of this face gives 1.99 J/m², as the mean of its two sides.", "The remaining notes are on the crystal's structure and ground state.", "Learned potentials relaxed some other structures of this formula and put them higher, and DFT didn't calculate them, so one may still be lower."]}, "run_times": {"this_property": ["The learned potential PET-OMat, first guess at the structure, which DFT may not use (12 atoms): 8 s on 4 vCPUs (Intel Xeon).", "The learned potential PET-OMat, screening and relaxations of candidate slabs, 3 runs (at most 112 atoms): from 39 s (1 face) to 2.9 min (12 faces) on 16 vCPUs (Intel Xeon), summing to 4.8 min.", "Our DFT code, r²SCAN relaxation in a fixed cell, 5 runs (cell with vacuum): from 35 s (24 atoms, 49 k-points, 6 steps) to 10 min (72 atoms, 16 k-points, 14 steps) on 16 vCPUs (AMD EPYC), summing to 14 min.", "Our DFT code, r²SCAN single point, 10 runs: from 9 s (12 atoms, 968 k-points) to 4.6 min (72 atoms, 36 k-points, cell with vacuum) on 16 vCPUs, summing to 13 min.", "Together these used 8.6 vCPU-hours.", "These runs were for 5 cuts of its faces together."]}}